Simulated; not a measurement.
{"formula": "Ag5IO6", "space_group": "R-3c", "property": "the gap in a hybrid whose share of exact exchange follows the crystal's screening", "method": {"name": "a dielectric-dependent hybrid, starting from the crystal as relaxed in r²SCAN", "program": "dft", "run_in": "DD-r²SCANH", "by_quantity": ["band gap: DD-r²SCANH; without spin–orbit coupling, which may invert its bands"], "in_general": "DD-r²SCANH is r²SCAN with a share 1/ε∞ of exact exchange at every range. Elements beyond Ni bring spin–orbit coupling, except beside some lanthanides. Zero-point motion, narrowing wide gaps by up to 1 eV, is omitted. Allowing for both, over 39 solids (Riemelmoser et al., 2026, Nat. Commun. 17, 8323) its mean error was 0.1 eV for gaps under 4.5 eV and 0.4 above. HSE06 rivals it only below 2 eV. The DFT code gives the permittivity and the levels, and our own scripts find the band edges among them.", "caveats": ["This hybrid has no fitted number, but its authors chose r²SCAN as its base by agreement with measured band gaps, and this crystal may have been among those compared."]}, "notes": ["The DFT code calculated the crystal as relaxed in r²SCAN, with no atom moved, in the dielectric-dependent hybrid DD-r²SCANH, which here is r²SCAN with 15.6% exact exchange at every range."], "caution": "Some of these results are doubtful; see the notes after them.", "structure": {"cell": {"a": 5.9, "c": 32.557}, "sites": [["Ag", "12c", 0, 0, 0.1486], ["Ag", "18e", 0.2962, 0, 0.25], ["I", "6b", 0, 0, 0], ["O", "36f", 0.051, 0.2873, 0.4666]], "relaxed_in": "r²SCAN", "starting_structure": "a measured one from the Crystallography Open Database"}, "values": {"band_gap_by_DD-r²SCANH_in_eV": null, "excess_of_the_least_direct_gap_over_the_band_gap_by_DD-r²SCANH_in_eV": null, "electronic_permittivity_by_r²SCAN": 6.42}, "notes_on_the_results": {"notes": ["That share is the inverse of the electronic permittivity, which by perturbation theory in r²SCAN is 6.42, the mean of the principal values 6.30, 6.48 and 6.48.", "Band gap in DD-r²SCANH, without spin–orbit coupling: 1.36 eV, indirect, from the zone-boundary point k = (0, 0.5, 1) to Γ. The least direct gap is 1.44 eV, at Γ. Here k is in the reciprocal axes of the conventional cell.", "The gap with the coupling isn't given. With the coupling, r²SCAN's gap is 0.31 eV, but it may be one between inverted bands, which this hybrid would misjudge. In an ordinary gap the coupling makes about the same change in r²SCAN and in the hybrid, and that couldn't be shown here."], "on_the_method": {"caveats": ["The gap with the coupling isn't given. With the coupling, r²SCAN's gap is 0.31 eV, but it may be one between inverted bands, which this hybrid would misjudge."]}}, "run_times": {"this_calculation": ["r²SCAN DFPT permittivity and Born charges with their ground state (24 atoms, 196 k-points, further k-points of its own for the field's response): 3.5 min on 16 vCPUs (AMD EPYC).", "r²SCAN-based global hybrid single point (24 atoms, 49 k-points): 76 s on 16 vCPUs (Intel Xeon).", "r²SCAN-based global hybrid single point with band energies (24 atoms, 49 k-points, bands at 4 k-points): 95 s on 16 vCPUs (AMD EPYC).", "r²SCAN+SOC single point with band energies (24 atoms, 49 k-points, with a search for the band edges over many further k-points): 42 s on 16 vCPUs (AMD EPYC).", "Together these used 1.9 vCPU-hours."]}}